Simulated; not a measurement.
{"formula": "V2O3", "space_group": "P2_1/c", "property": "band gap", "method": {"name": "HSE06, without phonons or spin–orbit coupling", "program": "dft", "known_error": "In our tests on seven magnetic oxides of Ti or V, HSE06's gap was 0.9 to 2.2 eV wider than the measured one."}, "notes": ["HSE06's band edges were sought on its k-mesh, at points where the ground state's bands lie at or near their edges, and where its own levels pointed to a narrower gap. So a place that symmetry doesn't fix is usually taken from those bands, and is only rough.", "HSE06 can hold up moments and open a false gap in a compound that is really a metal, as many with one d electron or a mixed valence are.", "Coordinates of k are in the reciprocal axes of the conventional cell.", "The remaining notes are on the crystal's structure and ground state.", "r²SCAN+U can choose the wrong magnetic order, or give one to a crystal that really has none."], "caution": "The crystal's structure or ground state is in some doubt; see the notes after the results.", "values": {"band_gap_eV": 2.34, "gap_type": "indirect", "valence_top_at": "near k = (0.5, 0.04, −0.33)", "conduction_bottom_at": "zone-boundary point k = (0.5, 0, 0)", "least_direct_gap_eV": 2.38, "least_direct_gap_at": "zone-boundary point k = (0.5, 0, 0)", "sizes_of_the_largest_moments_within_atomic_spheres_μB": {"V": 1.53}}, "measured": ["Measured on V2O3 (C2/c): band gap 0.6 eV (at an unstated temperature).", "Measured on V2O3 (phase not stated): band gap 0.6 eV (approximate, insulating phase below about 150 K).", "Measured on V2O3 (monoclinic, C2/c): optical gap 0.66 eV (low-temperature insulating phase).", "Measured on V2O3 (phase not stated): ordered moment 1.2 μB (for V, antiferromagnetic phase).", "Measured on V2O3 (monoclinic, C2/c): ordered moment 1.2 μB (for V, antiferromagnetic phase)."], "structure": {"cell": {"a": 3.69, "b": 11.855, "c": 5.369, "beta": 108.01}, "sites": [["V", "4e", 0.1135, 0.1598, 0.1727], ["V", "4e", 0.3397, 0.0507, 0.7122], ["O", "4e", 0.1751, 0.5051, 0.818], ["O", "4e", 0.1814, 0.1932, 0.5425], ["O", "4e", 0.4283, 0.6093, 0.4139]], "relaxed_in": "r²SCAN+U (U = 1 eV on V)", "starting_structure": "a calculated one from the Materials Project"}, "ground_state": {"method": "r²SCAN+U", "program": "dft", "energy_above_hull_meV_per_atom": 99, "band_gap_eV": 1.0, "magnetic_order": "antiferromagnetic", "kind_of_order_is_decided_in_this_method": false}, "notes_on_the_results": {"notes": ["The remaining notes are on the crystal's structure and ground state.", "The crystal lies 99 meV per atom above another structure of this formula, a measured one (COD 1532125) in space group C2/c."]}, "run_times": {"this_property": ["HSE06 single point with band energies (20 atoms, 30 k-points, bands at 9 k-points, spin-polarised): 68 s on 16 vCPUs (AMD EPYC)."]}}